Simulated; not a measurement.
{"formula": "BiZnIn2O6", "space_group": "R3", "property": "orbital make-up of the electronic states", "method": {"name": "r²SCAN, with Löwdin's projections of the states", "program": "our DFT code", "known_error": "In our tests on 61 crystals, our DFT code and VASP agreed within 0.05 eV on a centre and 1 point on a share nine times in ten, but another choice of orbitals often changes a share by 10 to 60% of itself, and typically moves a centre by 0.1 eV, or by 0.3 for an early metal's d and 0.7 for a metal's p."}, "notes": ["Our DFT code projects the states on free atoms' orbitals, made orthogonal by Löwdin's method, and our own script averages over energy, so counts and shares are approximate.", "A shell's centre is the mean energy of the middle 80% of its filled states, over all its element's atoms, and its marks are the means around their 10% and 90% points. Its count includes its share of the bonds, so a formally empty shell has one too.", "What a shell has below the lowest energy that is counted, as in the 2s bands of N, O and F, is left out, so its count can be short.", "In our tests against measurement (in arXiv:1505.05245 and arXiv:2007.11150), r²SCAN put the d states of Zn and Cd 1.6 to 3.2 eV too high.", "Energies are from the valence-band top, and states are counted down to −12 eV, or −17 for Bi 6s, Zn 3d and In 5s. A shell may have gaps between its marks, so its centre is a mean and needn't be a level. Weight in a distant band can pull a mark far out, and the centre too.", "The shares of the highest filled and the lowest empty state are means over any states that are degenerate with them. Those within 0.3 eV can differ, since a flatter band nearby can outweigh that state.", "The rest of the states lies in shells that aren't named, such as most elements' outer s, or in no orbital, as between the atoms. Most metals' empty p shells aren't projected on, so their neighbours' counts and shares take in part of that weight.", "These states are calculated without spin–orbit coupling, which would split Bi 6p and In 5p.", "The remaining notes are on the crystal's structure and ground state.", "The gap of an oxide of Zn, Cd, In or tetravalent Sn in r²SCAN is often half the real one.", "r²SCAN can choose the wrong magnetic order, or give one to a crystal that really has none."], "caution": "The crystal's structure or ground state is in some doubt; see the notes after the results.", "structure": {"cell": {"a": 5.526, "c": 14.569}, "sites": [["Bi", "3a", 0, 0, 0], ["Zn", "3a", 0, 0, 0.4994], ["In", "3a", 0, 0, 0.2144], ["In", "3a", 0, 0, 0.7182], ["O", "9b", 0.0053, 0.7015, 0.111], ["O", "9b", 0.0515, 0.3722, 0.2759]], "relaxed_in": "r²SCAN", "starting_structure": "a calculated one from the Alexandria database"}, "values": {"filled_shells": {"Bi 6s": {"electrons_per_atom": 1.5, "centre_eV": -9.2, "lower_mark_eV": -10.3, "upper_mark_eV": -1.0}, "Bi 6p": {"electrons_per_atom": 1.2, "centre_eV": -4.8, "lower_mark_eV": -6.4, "upper_mark_eV": -3.0}, "Zn 3d": {"electrons_per_atom": 9.9, "centre_eV": -5.43, "lower_mark_eV": -6.2, "upper_mark_eV": -3.6}, "In 5s": {"electrons_per_atom": 0.6, "centre_eV": -6.02, "lower_mark_eV": -7.1, "upper_mark_eV": -3.9}, "In 5p": {"electrons_per_atom": 0.7, "centre_eV": -4.35, "lower_mark_eV": -6.3, "upper_mark_eV": -2.6}, "O 2p": {"electrons_per_atom": 5.0, "centre_eV": -3.43, "lower_mark_eV": -6.1, "upper_mark_eV": -1.8}}, "shares_within_0.3_eV_of_the_valence_band_top_percent": {"O 2p": 71, "Bi 6s": 22, "In 5p": 1, "Zn 3d": 1, "Bi 6p": 1, "the rest": 4}, "shares_within_0.3_eV_of_the_conduction_band_bottom_percent": {"O 2p": 69, "Bi 6s": 22, "In 5p": 2, "Zn 3d": 1, "In 5s": 1, "the rest": 5}, "shares_of_the_highest_filled_state_percent": {"O 2p": 70, "Bi 6s": 24, "Zn 3d": 2, "In 5p": 1, "Bi 6p": 1, "the rest": 3}, "shares_of_the_lowest_empty_state_percent": {"O 2p": 68, "Bi 6s": 17, "In 5s": 3, "In 5p": 2, "Zn 3d": 1, "Bi 6p": 1, "the rest": 8}}, "ground_state": {"method": "r²SCAN", "program": "our DFT code", "energy_above_hull_meV_per_atom": 97, "magnetic_order": "antiferromagnetic"}, "notes_on_the_results": {"notes": ["The remaining notes are on the crystal's structure and ground state.", "By the formula's charges, its Bi has a partly filled s shell, so in the real crystal those ions may split into two valences, and have no moments. In our tests the lowest forms of BaBiO₃, SrBiO₃ and BiO₂ had two Bi sites and no moments."]}, "run_times": {"this_property": ["Our DFT code, r²SCAN single point with density of states (20 atoms, 120 k-points, 700-point k-mesh for the density of states, spin-polarised): 4.1 min on 16 vCPUs (AMD EPYC)."]}}